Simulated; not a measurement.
{"formula": "NaPb2BiSe4", "space_group": "P2/m", "property": "band gap", "method": {"name": "HSE06, without phonons or spin–orbit coupling, but for the values that name the coupling", "program": "dft", "known_error": "In our tests on 56 compounds of Tl, Pb or Bi, HSE06 without spin–orbit coupling missed the measured gap by 0.5 eV on average, and was usually too wide."}, "notes": ["The change that spin–orbit coupling makes to the gap is from HSE06 made self-consistent with it.", "The gap with the coupling is the one to compare with measurement.", "In our tests on 16 gaps under 4 eV, HSE06 with the coupling was 0.2 eV narrower than measured on average, and it can be 1 eV narrower in an ionic crystal.", "Coordinates of k are in the reciprocal axes of the conventional cell."], "caution": "Some of these results are doubtful; see the notes after them.", "values": {"band_gap_eV": 0.46, "gap_type": "indirect, but nearly direct", "valence_top_at": "zone-boundary point k = (0.5, 0, 0)", "conduction_bottom_at": "Γ", "least_direct_gap_eV": 0.48, "least_direct_gap_at": "Γ", "band_gap_with_spin_orbit_eV": 0.07, "gap_type_with_spin_orbit": "indirect", "least_direct_gap_with_spin_orbit_eV": 0.47}, "structure": {"cell": {"a": 7.347, "b": 4.265, "c": 7.373, "beta": 108.75}, "sites": [["Na", "1a", 0, 0, 0], ["Pb", "1e", 0.5, 0.5, 0], ["Pb", "1g", 0.5, 0, 0.5], ["Bi", "1f", 0, 0.5, 0.5], ["Se", "2m", 0.2361, 0, 0.747], ["Se", "2n", 0.2411, 0.5, 0.2502]], "relaxed_in": "r²SCAN+rVV10", "starting_structure": "a calculated one from the Alexandria database"}, "ground_state": {"method": "r²SCAN+rVV10", "program": "dft", "energy_above_hull_meV_per_atom": 31, "band_gap_eV": 0.26, "band_gap_with_spin_orbit_eV": 0.0, "magnetic_order": "none"}, "notes_on_the_results": {"notes": ["In so narrow a gap the coupling may have inverted the bands, which this calculation doesn't check.", "The remaining notes are on the crystal's structure and ground state.", "Spin–orbit coupling takes the ground state's density of states at the Fermi level from 0.00 to 0.02 per eV per atom."]}, "run_times": {"this_property": ["HSE06 single point with band energies, 4 runs (8 atoms): from 13 s (45 k-points, bands at 6 k-points) to 24 s (45 k-points, bands at 7 k-points) on 16 vCPUs (Intel Xeon), summing to 78 s.", "HSE06+SOC single point with band energies, 3 runs (8 atoms, 45 k-points): from 97 s (bands at 1 k-point) to 3.9 min (bands at 7 k-points) on 16 vCPUs (Intel Xeon), summing to 8.9 min.", "Together these used 2.7 vCPU-hours."]}}